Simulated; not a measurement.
{"material": "amorphous C₅₂Si₃₆H₁₂ at 2.365 g/cm³", "nominal_atomic_percent": {"C": 52.0, "H": 12.0, "Si": 36.0}, "how_its_cells_were_made": "Learned potentials (NEPs) cooled 6 melts of about 110 atoms (starting temperature 3500 to 3800 K) at 7.6 to 33 K/ps, at the stated density. Of several coolings of each, the amorphous one of lowest energy was annealed by the learned potential PET-MAD. The amorphous ones were 1 from NEP89 and 5 from the NEP fitted to PBEsol. VASP, in r²SCAN+rVV10 without spin, then relaxed each glass's atoms at 0 K. Springs hindered gas molecules from forming while it was hot. The density is an input. So fast a quench leaves far more dangling bonds than a real film has, and the composition may really crystallise or unmix.", "cell": "Number 2 of 6. One cell's values scatter about the glass's.", "atoms_in_the_cell": {"C": 56, "H": 12, "Si": 39}, "structure": {"method": "A learned potential's quench, last relaxed in r²SCAN+rVV10 by our DFT code.", "cubic_cell_side_angstrom": 10.772, "positions_angstrom": {"C": [[1.34, 5.94, 8.25], [1.63, 5.6, 0.82], [1.36, 0.03, 1.39], [6.73, 0.45, 4.88], [1.88, 7.92, 2.48], [3.92, 10.35, 10.47], [9.71, 9.44, 4.97], [0.52, 2.43, 1.95], [1.88, 9.8, 5.4], [0.36, 1.18, 0.95], [8.88, 2.58, 9.53], [7.2, 2.89, 2.82], [0.42, 0.31, 7.57], [9.02, 5.85, 8.63], [8.99, 10.35, 2.47], [7.71, 5.46, 7.86], [10.28, 8.33, 7.51], [0.32, 7.67, 2.67], [4.51, 0.14, 2.26], [1.42, 0.92, 3.82], [8.26, 2.93, 6.18], [9.59, 6.09, 5.88], [3.18, 9.05, 10.47], [5.06, 2.99, 5.42], [7.68, 5.84, 1.57], [8.95, 5.89, 0.6], [8.56, 8.95, 10.06], [4.93, 5.19, 2.31], [3.98, 6.15, 6.12], [4.72, 6.43, 1.74], [4.81, 6.31, 7.42], [0.06, 0.17, 8.88], [6.44, 8.84, 1.46], [4.25, 9.73, 3.37], [4.2, 2.12, 4.44], [4.75, 5.16, 8.4], [4.79, 1.86, 8.66], [1.67, 0.56, 5.13], [6.43, 6.85, 9.89], [6.66, 5.46, 5.18], [3.73, 4.4, 8.98], [2.3, 2.98, 7.12], [1.43, 2.29, 3.22], [1.24, 10.55, 2.91], [7.09, 8.41, 4.38], [6.99, 0.41, 0.04], [3.43, 7.89, 9.78], [3.8, 4.8, 3.23], [5.7, 9.52, 8.26], [8.06, 2.36, 1.87], [3.23, 2.66, 0.9], [0.51, 7.97, 10.49], [0.64, 3.51, 9.79], [6.22, 3.68, 10.66], [7.85, 0.3, 7.74], [7.17, 8.31, 5.93]], "H": [[7.02, 6.06, 4.34], [10.2, 5.89, 5.0], [2.06, 6.45, 7.6], [7.95, 6.12, 2.6], [5.89, 1.89, 8.57], [3.28, 1.78, 4.93], [2.7, 9.67, 6.12], [3.99, 7.07, 5.52], [2.93, 5.88, 6.25], [0.15, 7.04, 3.56], [3.18, 10.58, 7.85], [1.08, 3.02, 3.97]], "Si": [[5.8, 8.66, 3.21], [8.38, 1.98, 7.71], [0.22, 9.62, 6.35], [3.32, 2.97, 2.91], [10.65, 1.75, 9.94], [8.06, 10.01, 4.13], [1.46, 3.68, 0.7], [4.38, 0.01, 8.72], [10.68, 6.69, 1.05], [10.25, 9.08, 9.26], [7.49, 2.24, 0.01], [5.49, 10.33, 0.8], [8.0, 9.79, 0.94], [5.06, 7.75, 8.8], [9.61, 1.36, 2.05], [9.57, 4.41, 9.84], [3.14, 0.74, 1.03], [4.87, 4.85, 4.97], [10.43, 9.41, 3.24], [6.26, 7.06, 0.94], [8.32, 7.05, 9.94], [9.06, 7.99, 6.0], [6.59, 6.61, 6.67], [10.42, 6.46, 7.57], [1.65, 9.0, 0.77], [6.51, 4.31, 1.73], [2.87, 6.32, 2.13], [4.14, 2.83, 7.16], [2.45, 9.29, 3.64], [4.46, 3.1, 10.19], [7.3, 10.17, 9.2], [1.39, 1.56, 6.64], [5.08, 0.53, 3.97], [6.41, 5.08, 9.26], [6.77, 10.08, 6.67], [1.85, 6.75, 9.92], [1.89, 4.16, 8.48], [6.98, 2.37, 4.95], [8.17, 4.75, 6.17]]}}, "density": {"method": "It's an input.", "g_per_cm3": 2.37}, "pressure": {"method": "The static pressure at that density, in r²SCAN+rVV10 by our DFT code.", "known_error": "It was within 1.5 GPa of VASP's in 19 films. It depends on the quench, and isn't a prediction of a deposited film's stress.", "gpa": -8.0}, "thermal_conductivity": {"method": "Calculated by the harmonic theory of Allen and Feldman, in r²SCAN+rVV10 without spin, by our plane-wave PAW DFT code. That relaxed the cell's atoms again at its volume, to 0.003 eV/Å, and found its force constants by perturbation theory, at 500 eV and the k-point (¼, ¼, ¼). They were interpolated to 4×4×4 wavevectors, with the long-ranged forces of the Born charges. A mode's diffusivity sums its couplings to the others by the heat flux, and we gave that sum's delta function a Gaussian's standard deviation of 1.8 meV, which is four spacings of the lower half of the modes. The modes have Bose–Einstein statistics, and the structure is frozen at every temperature. Anharmonicity, the long free paths of sound waves, any electrons' heat and a film's interfaces are left out.", "known_error": "It failed its check, and can read far too low. For 17 films of silicon nitride, silicon and carbon at room temperature, it gave a median 0.7 of the measured value, and 0.4 to 1.0 for eight in ten. It told them apart no better than one constant does. Hydrogenated silicon came out at a third of the measured value, and a bulk diamond-like carbon at under a tenth. Three carbon films read 0.8 to 1.5 at room temperature, and 0.4 to 0.9 at 100 K.", "cautions": ["Some of these results are doubtful; see the notes after them."], "at_300_k_w_per_m_k": 1.08, "along_x_y_and_z_at_300_k_w_per_m_k": [1.06, 1.14, 1.04], "by_temperature_w_per_m_k": {"100 K": 0.44, "150 K": 0.69, "200 K": 0.869, "250 K": 0.993, "300 K": 1.08, "400 K": 1.19, "500 K": 1.25, "600 K": 1.28}, "notes_on_the_results": {"cautions": ["In this cell, halving or doubling the Gaussian changes the value at 100 K by 22%."]}}, "dielectric_response": {"method": "Perturbation theory in r²SCAN+rVV10 by our DFT code, on a shifted 2×2×2 mesh, with the ions' part from the harmonic modes at Γ. One soft mode can dominate that part in a cell.", "known_error": "These weren't checked against measurements, and defect levels in a quenched cell's gap can inflate them. In 16 cells the electronic constant was a median 7% above that of a method in VASP, and the static one 11%.", "electronic_dielectric_constant": 7.02, "static_dielectric_constant": 9.92, "mean_born_charges_e": {"C": -1.76, "H": -0.02, "Si": 2.53}}, "run_times": ["r²SCAN+rVV10 relaxation, perturbation theory with a field and Allen–Feldman sums in our DFT code (107 atoms): 672 s on 16 vCPUs (AMD EPYC)."]}